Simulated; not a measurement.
{"formula": "Ca7H12Cl2", "space_group": "P-6", "property": "phonon spectrum", "method": {"name": "harmonic phonons by finite displacements in r²SCAN", "program": "The DFT code for the forces and phonopy 4.13 for the interpolation, with our own scripts for the force constants and sums", "known_error": "In our tests of r²SCAN on insulators without moments, the highest optical frequency at Γ, without any longitudinal shift, was typically 1.3% from the measured one (91 crystals) and the entropy at 298 K 1.2% (62), with nine in ten within about 6 and 4%, but one soft polar mode was 30% too low."}, "notes": ["The force constants are from frozen waves at 4 distinct wavevectors, on a superlattice that is at least 7 Å across.", "The LO–TO splitting is from Born charges and ε∞ found by perturbation theory with r²SCAN.", "On a superlattice under 10 Å across the displacements may be off by 5% or more, since it has few of the long waves on which they rest.", "The sums over the modes are given whether or not the crystal survives to each temperature, and leave out anharmonicity and thermal expansion.", "An instability between the calculated wavevectors could be missed, as could a weak one to a uniform strain.", "The Debye temperature is that of a Debye spectrum with the same mean frequency, and can lie far from the usual one, which rests on the sound waves.", "The dispersion's lines are in the reciprocal axes of the conventional cell, and run from Γ up to the wave that doubles the primitive cell. A point with * is interpolated, which is least sure for the lowest branches, and can make a real mode imaginary. At ζ = 0 the longitudinal modes have their shift for that direction. On a superlattice under 10 Å across, a low mode with * can be off by half or more, as one was in our test of HfVGe.", "The remaining notes are on the crystal's structure and ground state.", "The gap in r²SCAN is typically 20 to 30% too narrow, by our tests."], "structure": {"cell": {"a": 9.296, "c": 3.664}, "sites": [["Ca", "1a", 0, 0, 0], ["Ca", "3j", 0.4112, 0.1054, 0], ["Ca", "3k", 0.1149, 0.7181, 0.5], ["H", "3j", 0.1174, 0.2752, 0], ["H", "3j", 0.4232, 0.3647, 0], ["H", "3k", 0.0476, 0.4386, 0.5], ["H", "3k", 0.2152, 0.1144, 0.5], ["Cl", "1c", "1/3", "2/3", 0], ["Cl", "1f", "2/3", "1/3", 0.5]], "relaxed_in": "r²SCAN", "starting_structure": "a calculated one from the Materials Project"}, "values": {"has_imaginary_modes": false, "highest_frequency_cm-1": 1168, "optical_frequencies_at_gamma_cm-1": [109, 134, 134, 138, 139, 139, 143, 152, 152, 157, 157, 160, 173, 173, 175, 188, 188, 189, 227, 233, 233, 244, 247, 247, 591, 591, 617, 650, 650, 735, 746, 779, 779, 827, 834, 834, 846, 863, 863, 899, 913, 913, 926, 926, 933, 949, 954, 954, 1002, 1003, 1008, 1008, 1010, 1010, 1043, 1043, 1099, 1118, 1118, 1163], "frequencies_at_zone_boundary_cm-1": {"M": [79, 79, 82, 82, 113, 119, 121, 126, 128, 137, 147, 150, 160, 165, 165, 174, 177, 187, 188, 196, 198, 216, 217, 235, 238, 252, 266, 591, 616, 641, 649, 651, 740, 748, 787, 813, 834, 838, 842, 844, 862, 890, 901, 913, 920, 928, 937, 944, 957, 967, 969, 986, 1002, 1008, 1010, 1013, 1028, 1063, 1076, 1094, 1131, 1146, 1168], "L": [135, 141, 145, 149, 152, 156, 158, 161, 165, 167, 169, 172, 177, 177, 178, 190, 193, 194, 204, 205, 213, 225, 241, 246, 250, 255, 269, 580, 592, 651, 658, 683, 683, 740, 746, 764, 786, 805, 816, 831, 844, 860, 874, 890, 907, 914, 917, 932, 947, 957, 971, 976, 981, 1035, 1047, 1059, 1065, 1068, 1078, 1086, 1093, 1102, 1122], "A": [147, 147, 149, 149, 151, 154, 155, 155, 165, 165, 169, 175, 175, 180, 180, 185, 187, 195, 195, 210, 211, 237, 237, 246, 255, 257, 257, 595, 595, 651, 651, 664, 683, 741, 741, 774, 792, 792, 818, 842, 842, 867, 880, 891, 891, 914, 914, 938, 954, 954, 984, 986, 986, 1022, 1031, 1059, 1059, 1074, 1074, 1087, 1107, 1107, 1109]}, "dispersion_cm-1": {"(ζ, 0, 0)": {"ζ = 0": [0, 0, 0, 109, 134, 134, 138, 139, 140, 143, 152, 155, 157, 157, 160, 173, 175, 187, 188, 189, 189, 227, 233, 233, 244, 247, 249, 591, 617, 648, 650, 650, 735, 746, 779, 827, 834, 834, 835, 846, 863, 899, 906, 913, 926, 926, 933, 948, 949, 954, 969, 1002, 1003, 1008, 1008, 1010, 1031, 1043, 1084, 1099, 1118, 1158, 1163], "ζ = 1/4*": [42, 42, 67, 105, 115, 120, 126, 131, 140, 145, 148, 159, 161, 161, 169, 174, 176, 180, 188, 191, 196, 216, 227, 234, 240, 250, 260, 591, 617, 645, 650, 651, 737, 747, 782, 820, 834, 836, 839, 845, 862, 894, 904, 913, 923, 927, 936, 945, 953, 961, 969, 992, 1003, 1008, 1009, 1013, 1031, 1051, 1082, 1096, 1124, 1153, 1166], "ζ = 1/2": [79, 79, 82, 82, 113, 119, 121, 126, 128, 137, 147, 150, 160, 165, 165, 174, 177, 187, 188, 196, 198, 216, 217, 235, 238, 252, 266, 591, 616, 641, 649, 651, 740, 748, 787, 813, 834, 838, 842, 844, 862, 890, 901, 913, 920, 928, 937, 944, 957, 967, 969, 986, 1002, 1008, 1010, 1013, 1028, 1063, 1076, 1094, 1131, 1146, 1168]}, "(ζ, ζ, 0)": {"ζ = 0": [0, 0, 0, 109, 134, 134, 138, 139, 140, 143, 152, 155, 157, 157, 160, 173, 175, 187, 188, 189, 189, 227, 233, 233, 244, 247, 249, 591, 617, 648, 650, 650, 735, 746, 779, 827, 834, 834, 835, 846, 863, 899, 906, 913, 926, 926, 933, 948, 949, 954, 969, 1002, 1003, 1008, 1008, 1010, 1031, 1043, 1084, 1099, 1118, 1158, 1163], "ζ = 1/3*": [88, 89, 91, 91, 92, 92, 129, 135, 140, 141, 147, 154, 154, 158, 160, 166, 177, 187, 188, 199, 200, 214, 221, 226, 244, 259, 262, 595, 616, 638, 649, 651, 740, 749, 797, 801, 833, 841, 842, 842, 864, 889, 905, 909, 920, 928, 937, 941, 962, 965, 970, 985, 1002, 1008, 1010, 1018, 1020, 1072, 1073, 1091, 1136, 1141, 1168], "ζ = 1/2": [79, 79, 82, 82, 113, 119, 121, 126, 128, 137, 147, 150, 160, 165, 165, 174, 177, 187, 188, 196, 198, 216, 217, 235, 238, 252, 266, 591, 616, 641, 649, 651, 740, 748, 787, 813, 834, 838, 842, 844, 862, 890, 901, 913, 920, 928, 937, 944, 957, 967, 969, 986, 1002, 1008, 1010, 1013, 1028, 1063, 1076, 1094, 1131, 1146, 1168]}, "(0, 0, ζ)": {"ζ = 0": [0, 0, 0, 110, 134, 134, 138, 139, 139, 144, 152, 152, 157, 157, 160, 173, 173, 180, 188, 188, 199, 227, 233, 233, 244, 247, 247, 591, 591, 650, 650, 735, 746, 748, 779, 779, 827, 834, 834, 863, 863, 888, 899, 913, 913, 926, 926, 949, 954, 954, 992, 1002, 1008, 1008, 1010, 1010, 1043, 1043, 1087, 1099, 1118, 1118, 1163], "ζ = 1/4*": [91, 91, 123, 145, 145, 146, 148, 148, 159, 161, 161, 163, 164, 171, 171, 188, 188, 204, 204, 209, 211, 226, 226, 227, 237, 241, 241, 592, 592, 646, 646, 700, 728, 766, 766, 776, 778, 801, 801, 869, 869, 883, 889, 889, 895, 923, 923, 946, 946, 964, 973, 999, 999, 1009, 1049, 1049, 1062, 1063, 1063, 1103, 1106, 1106, 1123], "ζ = 1/2": [147, 147, 149, 149, 151, 154, 155, 155, 165, 165, 169, 175, 175, 180, 180, 185, 187, 195, 195, 210, 211, 237, 237, 246, 255, 257, 257, 595, 595, 651, 651, 664, 683, 741, 741, 774, 792, 792, 818, 842, 842, 867, 880, 891, 891, 914, 914, 938, 954, 954, 984, 986, 986, 1022, 1031, 1059, 1059, 1074, 1074, 1087, 1107, 1107, 1109]}}, "density_of_states": {"bin_width_cm-1": 100, "percent_of_modes": [2, 28, 13, 0, 0, 3, 6, 7, 11, 14, 12, 4]}, "mean_frequency_cm-1": 588, "mean_frequency_by_element_cm-1": {"Ca": 188, "H": 892, "Cl": 167}, "debye_temperature_of_the_mean_frequency_K": 1128, "widest_gap_cm-1": 311, "branch_groups": [{"branches": 27, "range_cm-1": [0, 269], "kinetic_energy_percent": {"Ca": 77, "Cl": 22}}, {"branches": 36, "range_cm-1": [580, 1168], "kinetic_energy_percent": {"H": 99}}], "zero_point_energy_meV_per_atom": 109.4, "vibrational_free_energy_meV_per_atom": {"50 K": 109, "100 K": 108, "200 K": 101, "298 K": 89, "600 K": 24, "1000 K": -110}, "vibrational_entropy_J_per_K_mol_atoms": {"50 K": 0.7, "100 K": 3.7, "200 K": 9.5, "298 K": 14.4, "600 K": 26.4, "1000 K": 37.6}, "isochoric_heat_capacity_J_per_K_mol_atoms": {"50 K": 2.2, "100 K": 6.5, "200 K": 10.5, "298 K": 13.9, "600 K": 20.3, "1000 K": 23.0}, "isochoric_specific_heat_at_298_K_J_per_g_K": 0.802, "mean_on_site_force_constant_N_per_m": {"Ca": 102, "H": 49, "Cl": 65}, "rms_displacement_along_one_axis_at_298_K_Å": {"Ca": 0.09, "H": 0.154, "Cl": 0.099}, "rms_displacement_along_one_axis_at_0_K_Å": {"Ca": 0.05, "H": 0.141, "Cl": 0.055}, "rms_displacement_by_axis_at_298_K_Å": {"Ca": {"c": 0.089, "perpendicular to c": 0.091}, "H": {"c": 0.154, "perpendicular to c": 0.153}, "Cl": {"c": 0.095, "perpendicular to c": 0.101}}}, "ground_state": {"method": "r²SCAN", "program": "dft", "energy_above_hull_meV_per_atom": 0, "magnetic_order": "none"}, "notes_on_the_results": {"notes": ["The optical frequencies at Γ are without the shift of the longitudinal modes, which takes none above the highest.", "The zone's boundary is listed only where a wave doubles the cell. The softest mode there has 74% of its kinetic energy on Ca and 24% on Cl, and moves the atoms mostly along c."]}, "run_times": {"this_property": ["r²SCAN single point (21 atoms, 96 k-points): 24 s on 4 vCPUs (AMD EPYC).", "r²SCAN single point, 115 runs: from 9 s (21 atoms, 96 k-points) to 27 s (42 atoms, 48 k-points) on 16 vCPUs (AMD EPYC), summing to 36 min.", "r²SCAN DFPT permittivity and Born charges with their ground state (21 atoms, 63 k-points, further k-points of its own for the field's response): 15 s on 16 vCPUs (AMD EPYC).", "phonopy, phonon spectrum and thermal properties from given force constants (21 atoms): 7 s on 4 vCPUs (AMD EPYC).", "phonopy, phonon density of states from given force constants (21 atoms): 4 s on 4 vCPUs (AMD EPYC).", "phonopy, phonon dispersion from given force constants (21 atoms): 2 s on 4 vCPUs (AMD EPYC).", "Together these used 9.8 vCPU-hours."]}}